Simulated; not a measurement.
{"formula": "Sr2Rh3ZnGa4", "space_group": "P-4m2", "property": "optical response and colour of a metal", "method": {"name": "r²SCAN", "program": "dft", "known_error": "In our tests on 21 metals, its reflectance near 633 nm missed the measured one by 4 percentage points in the median, but by 19 to 28 in copper, TiN and AuAl₂, and in an earlier test by 38 in VN."}, "notes": ["The spectrum is that of independent particles, without local fields or spin–orbit coupling. The free electrons' damping isn't calculated, but taken as 0.1 eV. The transitions between bands are smeared by 0.1 eV, and their lifetimes, which would smooth peaks and dips, are left out.", "A reflectance is a flat surface's at normal incidence, and the colour is that of its mirror reflection in daylight. They and ε are means over polarisations. The film is free-standing and has that mean ε, and the sunlight is AM1.5G. The sphere is far smaller than the wavelength, and a value for a range is a mean over photon energy. The dip is the lowest clear local minimum from 390 to 750 nm, and its place is only rough.", "The lowest plasmon is taken as the first energy at which ε₁ rises through zero with an ε₂ under 2, or under 5 if that zero is sharp. The strongest peak of energy loss can lie far higher. Over 8 eV ε₁ often grazes zero, so the plasmon can be many eV wide, and another zero could have counted. Its energy hasn't been tested against measurement."], "values": {"unscreened_plasma_energy_of_free_electrons_eV": 4.54, "least_unscreened_plasma_energy_over_polarisations_eV": 3.33, "polarisation_of_plasmon_and_onset": "across c", "lowest_plasmon_eV": 12.48, "interband_onset_eV": null, "reflectance_percent": {"450 nm": 59, "550 nm": 53, "633 nm": 61, "650 nm": 62}, "permittivity_at_633_nm": {"ε1": -7.5, "ε2": 13}, "dip_in_reflectance": {"wavelength_nm": 550, "reflectance_percent": 53}, "interband_ε2": {"0.5 eV": 83, "0.75 eV": 68, "1 eV": 36, "1.25 eV": 25, "1.5 eV": 19, "2 eV": 12, "3 eV": 7.9, "5 eV": 4.0}, "plasmonic_quality_−ε1/ε2_at_633_nm": 0.58, "colour_CIELAB": {"L*": 79, "a*": 4, "b*": -2, "C*": 5}, "sunlight_absorbed_by_an_opaque_piece_percent": 33, "daylight_through_a_10_nm_film_percent": 32, "width_of_hyperbolic_range_eV": 0.0, "absorption_of_a_small_sphere_in_water_um2_per_um3": {"400 to 700 nm": 23, "700 to 1350 nm": 5.0}, "mean_interband_ε2_from_800_to_2500_nm": 43}, "structure": {"cell": {"a": 4.328, "c": 10.288}, "sites": [["Sr", "2g", 0, 0.5, 0.2488], ["Rh", "1a", 0, 0, 0], ["Rh", "2g", 0, 0.5, 0.6237], ["Zn", "1b", 0.5, 0.5, 0], ["Ga", "1c", 0.5, 0.5, 0.5], ["Ga", "1d", 0, 0, 0.5], ["Ga", "2g", 0, 0.5, 0.8706]], "relaxed_in": "r²SCAN", "starting_structure": "a calculated one from the Alexandria database"}, "ground_state": {"method": "r²SCAN", "program": "dft", "energy_above_hull_meV_per_atom": 82, "magnetic_order": "none"}, "notes_on_the_results": {"notes": ["The free electrons' plasma energy is 4.54 eV (5.0 across c and 3.3 along c). The plasmon is given for light polarised across c, where the crystal conducts best. That polarisation's ε₁ first rises through zero at 4.88 eV, but with an ε₂ of 3.8 that is too damped to count as a plasmon. With such a loss a zero counts only if its width is under a fifth of its energy, and this one's width is 2.90 eV. The lowest zero that is sharp, or has little loss, is the plasmon at 12.48 eV.", "For light polarised across c, the ε₂ of the transitions between bands is already over 1 at 0.3 eV, the lowest energy that is looked at, so no onset is given. A clear window, in which it stays under 1 just above the plasmon, is looked for only where the plasmon lies under 5 eV.", "At 633 nm, depending on the polarisation, it reflects 59% across c and 64% along c, a contrast of 5 points.", "The absorption of a small sphere of it in water has no strong, clear peak between 0.5 and 5 eV, but rises to 76 μm² per μm³ by 5 eV. The sphere's plasmon needs ε₁ near −3.5 and a small ε₂.", "From 4.89 eV to 5.55 eV, ε₁ is negative for one polarisation and positive for another, and that is the widest of several such stretches. But to count as hyperbolic it has to be larger in size than ε₂ in both, and no such range is 0.05 eV wide. Within that stretch it comes nearest at 5.24 eV, where ε is 0.68 + 4.0i across c and −0.59 + 3.9i along c."]}, "run_times": {"this_property": ["r²SCAN single point with independent-particle optics (10 atoms, 294 k-points, 147-point k-mesh for the optics, 154 bands, k·p interpolation between the k-points): 3.0 min on 4 vCPUs (Intel Xeon)."]}}